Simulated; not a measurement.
{"formula": "MgRhB", "space_group": "P6_222", "property": "phonon-limited electrical resistivity", "method": {"name": "Harmonic phonons and their coupling to the electrons by linear response in r²SCAN, without spin–orbit coupling, and then the Boltzmann equation, whose result our own script scales to the converged plasma energy", "program": "dft", "known_error": "In our tests it gave 0.35 to 1.6 times the measured resistivities of 37 compounds, and typically 0.85 times."}, "notes": ["The mesh of phonons stands for a supercell 16 Å wide. The electrons' smearing of 0.4 eV, with which the phonons were calculated, can hide a weak charge-density wave. For the sums over the Fermi surface, the phonons and their coupling were interpolated onto a much denser mesh.", "The resistivity that is given without an axis is the inverse of the conductivity's mean over directions, the mean free path is a mean too, and the plasma energy a root mean square.", "In our tests on 20 superconductors, λ in r²SCAN was typically 1.5 times the value inferred from experiment."], "caution": "Some of these results are doubtful; see the notes after them.", "structure": {"cell": {"a": 5.234, "c": 9.416}, "sites": [["Mg", "3a", 0, 0, 0], ["Mg", "3d", 0.5, 0, 0.5], ["Rh", "6f", 0.5, 0, 0.2141], ["B", "6i", 0.4006, 0.8012, 0]], "relaxed_in": "r²SCAN", "starting_structure": "a calculated one from the Open Quantum Materials Database"}, "values": {"resistivity_300K_microohm_cm": 130, "resistivity_by_axis_300K_microohm_cm": {"a": 110, "c": 160}, "resistivity_rise_300K_percent_per_K": 0.39, "resistivity_77K_microohm_cm": 17, "resistivity_of_8nm_wire_along_best_of_three_axes_300K_microohm_cm": 150, "current_weighted_mean_free_path_300K_nm": 4.0, "drude_lifetime_300K_fs": 9.2, "electronic_thermal_conductivity_by_wiedemann_franz_300K_W_per_m_K": 5.8, "plasma_energy_eV": 2.1, "plasma_energy_by_axis_eV": {"a": 2.2, "c": 1.7}, "root_mean_square_fermi_speed_1e6_m_per_s": 0.3, "states_of_both_spins_at_fermi_level_per_eV_per_atom": 0.23, "electron_phonon_coupling_lambda": 0.58, "transport_electron_phonon_coupling": 0.54, "phonon_energy_below_which_half_of_the_transport_coupling_lies_meV": 17, "phonon_energy_below_which_half_of_the_resistivity_at_77K_lies_meV": 14}, "ground_state": {"method": "r²SCAN", "program": "dft", "energy_above_hull_meV_per_atom": 0, "magnetic_order": "none"}, "notes_on_the_results": {"notes": ["The ground state is a semimetal, whose bands overlap by under 0.5 eV, so the values depend strongly on where the functional puts the bands' edges. Two such crystals that we compared with measurements got only about a third of their measured resistivities.", "The density of states is averaged over much less than 0.1 eV, and a mean over that range differs from it.", "In μΩ cm, the resistivity is 1207 times the transport coupling, λ_tr, over the square of the plasma energy in eV, times 0.90 for how fully 300 K excites the phonons, and times 0.91 for the rest: the current favours the states that scatter least, and the bands change within kT of the Fermi level. The rise with temperature and the value at 77 K are by Ziman's formula, which at 77 K lay 10 to 80% above the full Boltzmann equation in our tests.", "The wire is a square one along a, the best of three directions at right angles, whose walls scatter every electron diffusely. Wires in other directions may differ: in our two tests on cubic metals, they gave up to 7% more in NiAl, and about twice as much in ReO₃.", "The mean free path isn't scaled to the converged plasma energy, and its convergence with the mesh for the Fermi surface wasn't checked. With an eighth of the points on the mesh for the Fermi surface, the resistivity comes out 5% lower, and changes by up to 5% along single directions, and the wire's differs by 4%. That is usually mostly the coarser mesh's own error, and no error bar. The full mesh's density of states is within 3% of the converged one. The phonons' own mesh wasn't refined. At q = (0.5, 0, 0) and q = (0.5, 0, 0.5) in the reciprocal axes of the cell that is given, where a distortion would double the primitive cell, the phonons are merely interpolated, so an instability there could be missed."]}, "run_times": {"this_property": ["r²SCAN single point (18 atoms, 75 k-points): 17 s on 4 vCPUs (Intel Xeon).", "r²SCAN single point (18 atoms, 600 k-points): 15 s on 16 vCPUs (Intel Xeon).", "r²SCAN relaxation (18 atoms, 196 k-points, 2 steps): 13 s on 16 vCPUs (Intel Xeon).", "r²SCAN DFPT electron–phonon coupling with its ground state, Boltzmann resistivity and Eliashberg equations (18 atoms, 144 k-points, 18-point q-mesh, 3,888-point fine k- and q-mesh): 28 min on 60 vCPUs (Intel Xeon).", "Together these used 28 vCPU-hours."]}}